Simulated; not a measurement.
{"formula": "KYGe2O6", "space_group": "C2/c", "property": "refractive index and optical absorption", "method": {"name": "r²SCAN by independent particles, moved to HSE06's gap, without excitons, local fields, phonons or spin–orbit coupling", "program": "dft", "known_error": "In our tests on 54 crystals with direct gaps over 1.2 eV, it missed the refractive index measured below the gap by 3% on average, while Abbe numbers were about a quarter too high, and absorption near the edge was often only half the measured."}, "notes": ["The remaining notes are on the crystal's structure and ground state.", "The gap in r²SCAN is typically 20 to 30% too narrow, by our tests."], "values": {"refractive_index_at_long_wavelengths": 1.72, "electronic_permittivity": 2.96, "refractive_index_at_589_nm": 1.74, "refractive_index_at_589_nm_by_polarisation": {"at 15° from c": 1.72, "along b": 1.75, "at 29° from a": 1.75}, "birefringence_at_long_wavelengths": 0.036, "birefringence_at_589_nm": 0.038, "abbe_number": 52, "onset_of_direct_absorption_at_1_per_μm_eV": 5.8, "onset_above_band_gap_eV": 0.31, "onset_of_direct_absorption_at_10_per_μm_eV": 6.5, "direct_absorption_at_589_nm_per_μm": 0, "efficiency_of_an_ideal_solar_cell_0.5_μm_thick_by_direct_absorption_percent": 0.0}, "structure": {"cell": {"a": 10.56, "b": 9.883, "c": 5.676, "beta": 103.87}, "sites": [["K", "4e", 0, 0.1803, 0.25], ["Y", "4e", 0, 0.6093, 0.25], ["Ge", "8f", 0.2167, 0.0864, 0.7822], ["O", "8f", 0.1136, 0.4281, 0.1376], ["O", "8f", 0.1483, 0.2435, 0.7145], ["O", "8f", 0.1531, 0.0159, 0.0197]], "relaxed_in": "r²SCAN", "starting_structure": "a guess, made by putting other elements into another crystal's structure, and relaxing or resizing it with learned potentials"}, "ground_state": {"method": "r²SCAN", "program": "dft", "energy_above_hull_meV_per_atom": 0, "magnetic_order": "none"}, "notes_on_the_results": {"notes": ["Every transition is moved up by 1.15 eV, which makes the least direct gap 5.50 eV, as in HSE06. That is also its band gap, to within 0.02 eV.", "The transition across r²SCAN's least direct gap, at Γ, is weak: its Kane energy 2|p|²/m is 0.34 eV, as a mean over polarisations. The first transition at that point whose mean Kane energy is 1 eV or more lies 0.52 eV higher.", "Some polarisation reaches 1 per μm at 5.65 eV, and at 5.93 eV all of them do, a spread of 0.28 eV. The first polarisation lies at 14° from c and the last at 11° from a, 50° apart.", "Up to 12 eV, the mean ε₂, smoothed by 0.1 eV, has peaks of 3.6 at 9.1 eV and 3.2 at 11.3 eV.", "The onsets share the error of HSE06's gap. In our tests on crystals other than halides to which it gave 4 to 6 eV, HSE06 missed 14 measured band gaps by 0.4 eV on average, nearly always too narrow, and 28 edges of absorption by as much, either way."]}, "run_times": {"this_property": ["HSE06 single point with band energies (20 atoms, 24 k-points, bands at 4 k-points): 22 s on 16 vCPUs (AMD EPYC).", "r²SCAN single point with independent-particle optics (20 atoms, 60 k-points, 156 bands, k·p interpolation between the k-points): 2.5 min on 4 vCPUs (Intel Xeon).", "r²SCAN single point with independent-particle optics (20 atoms, 60 k-points, 1 k-point for the optics, 46 empty bands): 35 s on 4 vCPUs (Intel Xeon).", "Together these used 18 vCPU-minutes."]}}